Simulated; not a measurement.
{"formula": "BaSrIr", "space_group": "P2_1/m", "property": "magnetic moments under pressure", "method": {"name": "r²SCAN+rVV10, from cells of slightly less and more volume with the shape and atoms relaxed, at 0 K", "program": "dft", "known_error": "In our tests of r²SCAN on three strongly magnetic metals, the net moment's fall with pressure was within 12% of the measured one in two of them, but three times too small in YFe₂, and in 29 crystals whose d ln m/d ln V was 1 or more, another meta-GGA found no magnetic order in half, and typically differed by a factor of two in the rest."}, "notes": ["Its molecules, chains or layers are only weakly bound to one another, so the modulus, and any slope per GPa, is rough.", "The values leave out spin–orbit coupling."], "caution": "Some of these results are doubtful; see the notes after them.", "structure": {"cell": {"a": 5.976, "b": 4.569, "c": 9.015, "beta": 103.25}, "sites": [["Ba", "2e", 0.1941, 0.25, 0.3224], ["Sr", "2e", 0.3499, 0.25, 0.849], ["Ir", "2e", 0.9293, 0.25, 0.9844]], "relaxed_in": "r²SCAN+rVV10", "starting_structure": "a calculated one from the Alexandria database"}, "values": {"log_moment_slope_with_log_volume": -0.07, "hydrostatic_bulk_modulus_GPa": 21.2}, "ground_state": {"method": "r²SCAN+rVV10", "program": "dft", "energy_above_hull_meV_per_atom": 43, "magnetic_order": "ferromagnetic", "kind_of_order_is_decided_in_this_method": false}, "notes_on_the_results": {"notes": ["With 2% less and more volume (steps of 0.02 in ln V), and the shape and atoms relaxed, in the same magnetic order, the pressure changes by +0.45 and −0.40 GPa, which is a bulk modulus of 21.2 GPa. Each 1% of volume changes a by 0.45%, b by 0.10% and c by 0.42%, and the angles too.", "The integral of the spin density's size, which is 0.21 μB per atom, changes by +0.17% when squeezed and by −0.11% when stretched, so d ln m/d ln V is −0.07. The net moment changes by +0.014 and −0.013 μB per formula unit.", "In this method a strain lowers the structure's energy, so it is mechanically unstable, and these results are for it with its symmetry kept.", "The remaining notes are on the crystal's structure and ground state.", "The magnetic order is undecided, since a rougher run with opposed spins, which are slight within the atomic spheres, ended near or below parallel spins and wasn't followed up. DFT often gives a metal weak moments that the real one lacks, so this one's may not be real."]}, "run_times": {"this_property": ["r²SCAN+rVV10 relaxation in a fixed cell, 9 runs (6 atoms, 392 k-points, spin-polarised): from 31 s (1 step) to 82 s (4 steps) on 16 vCPUs (AMD EPYC), summing to 9.0 min."]}}